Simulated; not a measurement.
{"formula": "SrPtZnGa2", "space_group": "I-4m2", "property": "Bader charges", "method": {"name": "r²SCAN, with Bader's analysis of the density", "program": "our DFT code", "known_error": "In our tests on over 100 crystals, our DFT code's and VASP's mean charges of an element differed by 0.01 e in the median, and by about 0.3 e at most, in perchlorates, where our DFT code's match a calculation with all the electrons."}, "notes": ["A Bader charge is not an oxidation state: in a salt it's usually smaller, and in an alloy it also counts how the atoms share the space.", "Our own script averages the atoms' charges, and gives any maximum of the density on a bond between two like atoms of a non-metal or metalloid to those atoms.", "Electrons between the atoms, as in an electride, count as an atom's unless the density has a maximum there.", "The values leave out spin–orbit coupling."], "structure": {"cell": {"a": 4.358, "c": 10.542}, "sites": [["Sr", "2a", 0, 0, 0], ["Pt", "2c", 0, 0.5, 0.25], ["Zn", "2d", 0, 0.5, 0.75], ["Ga", "4e", 0, 0, 0.3738]], "relaxed_in": "r²SCAN", "starting_structure": "a calculated one from the Alexandria database"}, "values": {"mean_charges_e": {"Sr": 1.4, "Pt": -1.24, "Zn": -0.02, "Ga": -0.07}, "mean_basin_volumes_Å3": {"Sr": 18.5, "Pt": 26.2, "Zn": 17.0, "Ga": 19.1}}, "ground_state": {"method": "r²SCAN", "program": "our DFT code", "energy_above_hull_meV_per_atom": 70, "magnetic_order": "none"}, "run_times": {"this_property": ["Our DFT code, r²SCAN single point with Bader charges (5 atoms, 864 k-points): 14 s on 4 vCPUs (AMD EPYC)."]}}